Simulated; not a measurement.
{"property": "formation energy and charge levels of a defect in a 2D semiconductor or insulator", "host": "monolayer MoSe₂ (2H)", "formula": "MoSe2", "defect": "an adatom of Pt", "symbol": "Pt_ad", "series": ["Adatoms on monolayer MoSe₂, with what is put in changing", "Monolayers with Pt as an adatom, with the host changing"], "method": "Plane-wave PAW DFT in our DFT code, on a free-standing monolayer that repeats only in its plane, with no symmetry and no vibrations. r²SCAN+rVV10 made 98 rough relaxations in a cell of 48 sites at one k-point, from different sites, remade bonds, random moves and net spins, and from the lowest neutral shapes among 120 relaxations in the learned potential PET-MAD and in another. r²SCAN+rVV10 relaxed the lowest few at each charge in the main cell of 108 sites at Γ, and HSE06, which has no dispersion here, relaxed the lowest few of those, and each charge's shape at the next. r²SCAN+rVV10 also tried HSE06's lowest. rev-vdW-DF2 relaxed only r²SCAN+rVV10's lowest, or failing that HSE06's. Each of these three functionals has its own lattice, which is held. Forces were brought under 0.025 eV/Å. The charges from −2 to +2 were tried. The screened hybrid is a single point on HSE06's structure. It is r²SCAN with a share of exact exchange that follows the sheet's calculated screening, from 6% at short range to 100% at long range. Spin–orbit coupling is only in the values that name it, which are single points with any moment along the normal. Each listed charge's lowest state in the main cell was tested by our DFT code's search for lower electronic states. A charged cell is corrected to a lone defect by our own form of the dielectric-slab correction (after Komsa and others, Phys. Rev. X 4, 031044), with r²SCAN+rVV10's static polarisabilities and the far atoms' potentials.", "lab_check_and_known_error": "This kind missed its lab check for levels, sites and ionisation energies, and passed it for the type of doping. The levels were measured by tunnelling in Mo and W dichalcogenides on substrates, while these sheets are free, and are themselves uncertain by 0.1 to 0.35 eV. With spin–orbit shifts added, HSE06's one-electron levels missed 21 measured depths by 0.30 eV on average (14% of the gap, against a mark of 10%), mostly by being shallower, and ordered 87% of clearly different pairs rightly. Its charge transition levels missed 12 by 0.29 eV (15%), the screened hybrid's by 0.27 (14%), and both ordered only 55% rightly. HSE06 had the measured type of doping in 24 of 26 cases, and the site, shape or spin in 10 of 14, some of them measured on thicker crystals, and two hosts' ionisation energies missed by 3% on average. Before doubtful measurements were set aside those were 25 of 29, 10 of 15 and, for three hosts, 6%. No formation energy was checked against a measurement. In r²SCAN+rVV10, and mostly in Mo and W dichalcogenides, a cell about twice as large moved formation energies and levels by 0.02 eV on average (under 1% of the mean energy or gap), though a shallow carrier's can move by 0.2. In that functional VASP repeated 49 formation energies to 0.02 eV on average (0.7% of their mean size), and 99 levels to under 0.01 eV (0.3% of the gap). In 59 cases from across this kind, a search with three times the starts found an HSE06 state that was over 0.1 eV lower (4% of a typical gap) at 10 of 195 charges, by up to 0.85 eV, though at none in a Mo or W dichalcogenide.", "definitions": "A defect counts as named while its guests stay near their sites and no other atom leaves its own by most of a bond. Other defects of the same atoms, such as swaps, weren't searched in full. Charge transition levels are thermodynamic, between the lowest shapes and spins found at each charge, and include the weakly screened energy of charging a sheet in vacuum. Of the band gaps, only the screened hybrid's and G₀W₀'s have that energy too, so a level just beyond another method's edge (a negative depth) can be inside a free sheet's gap. The screened hybrid's depths can be a few tenths of an eV too large, as its gap is mostly wider than G₀W₀'s and lacks spin–orbit coupling. A substrate or a dielectric would narrow the gap, and make donors and acceptors shallower. A carrier spreads over the cell if its mean weight on the outer half of the atoms is over 60% of that on all. A charge that is only such a carrier isn't counted, and a method that doesn't hold a charge has no value for its levels. A defect that is positive at mid-gap acts as a donor, and one that is negative as an acceptor, while a neutral one may still be a deep trap. There two charges are given where a level lies within 0.1 eV, and a neutral defect's spread carrier counts as given up. The screening length is 2π times the in-plane polarisability. One-electron levels are Kohn–Sham eigenvalues above that method's valence band, aligned by the far atoms with no charge correction. They're among the ten bands on either side of the last filled one, less those that spread over the cell. Without spin or spin–orbit coupling each holds two electrons. HSE06's solid reservoirs have r²SCAN+rVV10's cells, which are scaled to its own minimum unless they hold layers, chains or molecules. In a limit that is rich in one of the host's elements, the monolayer sets the other's, and no further compound is considered. A method in which the monolayer is unstable against its elements has no such limits. Heights count from the bent sheet, and nearest atoms are in Å from the defect's middle, with z along the normal. Moments are Hirshfeld's. A small v is a vacancy.", "notes": ["HSE06 suits metals poorly, so its formation energies that rest on metallic Pt are less sure, though the levels don't rest on that. In HSE06, r²SCAN+rVV10 and rev-vdW-DF2 that metal has a cohesion of about 4.9, 6.1 and 5.9 eV an atom.", "In HSE06 the level to the charge +2 lies well inside the valence band, and isn't listed.", "In HSE06 the level to the charge -2 lies well inside the conduction band, and isn't listed.", "In the screened hybrid the charge +1 is stable over less than 0.15 eV, which is within the method's error."], "host_values": {"lattice_constants_Å": {"HSE06": [3.281], "r²SCAN+rVV10": [3.304], "rev-vdW-DF2": [3.304]}, "bonds_in_HSE06_Å": {"Mo–Se": [2.51]}, "band_gap_eV": {"HSE06": 1.98, "screened hybrid": 2.44, "r²SCAN+rVV10": 1.57, "rev-vdW-DF2": 1.49, "r²SCAN+rVV10 with spin–orbit coupling": 1.46, "G₀W₀ from r²SCAN, on HSE06's structure": 2.18}, "valence_band_from_the_vacuum_eV": {"HSE06": -5.72, "screened hybrid": -5.99, "r²SCAN+rVV10": -5.58, "rev-vdW-DF2": -5.53, "r²SCAN+rVV10 with spin–orbit coupling": -5.48}, "static_screening_length_in_r²SCAN+rVV10_Å": 49.5, "carriers_trapped_by_the_perfect_sheet": {"about": "In the same cells and methods, the sheet with no defect was searched for a pair of holes or of electrons that traps itself, from joined atoms and broken bonds, and in HSE06 for a single carrier, from a few distortions. A positive depth means that they are lower trapped than in the band, and a negative one that the state is metastable. No barrier to trapping was calculated, and none of this was checked against a measurement.", "states": [{"carriers": "an electron", "structure_in_HSE06": "No bond is made or broken. The largest moment is 0.53 μB, on Mo.", "transition": "(0/-1)", "below_the_conduction_band_eV": {"HSE06": -0.29, "screened hybrid": -0.07}}]}, "formation_energy_eV_per_formula_unit": {"HSE06": -2.31, "r²SCAN+rVV10": -2.05, "rev-vdW-DF2": -1.85}}, "formation_energy_when_neutral_eV": {"from fcc Pt": {"HSE06": 2.68, "r²SCAN+rVV10": 3.12, "rev-vdW-DF2": 2.94}}, "energy_released_as_the_free_neutral_atom_joins_the_sheet_eV": {"HSE06": 2.18, "r²SCAN+rVV10": 2.99, "rev-vdW-DF2": 2.96}, "charge_with_the_Fermi_level_at_mid_gap": {"HSE06": "0", "screened hybrid": "0", "r²SCAN+rVV10": "0", "rev-vdW-DF2": "0"}, "charges_stable_within_the_gap": {"HSE06": [0], "screened hybrid": [1, 0, -1]}, "charge_transition_levels": [{"transition": "(+1/0)", "from_the_vacuum_eV": {"HSE06": -5.88, "screened hybrid": -5.87, "r²SCAN+rVV10": -5.83, "r²SCAN+rVV10 with spin–orbit coupling": -5.77}, "above_the_valence_band_eV": {"HSE06": -0.16, "screened hybrid": 0.11, "r²SCAN+rVV10": -0.25, "r²SCAN+rVV10 with spin–orbit coupling": -0.29}, "below_the_conduction_band_eV": {"HSE06": 2.13, "screened hybrid": 2.32, "r²SCAN+rVV10": 1.82, "r²SCAN+rVV10 with spin–orbit coupling": 1.75}}, {"transition": "(0/-1)", "from_the_vacuum_eV": {"HSE06": -3.57, "screened hybrid": -3.7, "r²SCAN+rVV10": -3.77, "rev-vdW-DF2": -3.87, "r²SCAN+rVV10 with spin–orbit coupling": -3.78}, "above_the_valence_band_eV": {"HSE06": 2.15, "screened hybrid": 2.29, "r²SCAN+rVV10": 1.81, "rev-vdW-DF2": 1.66, "r²SCAN+rVV10 with spin–orbit coupling": 1.7}, "below_the_conduction_band_eV": {"HSE06": -0.18, "screened hybrid": 0.15, "r²SCAN+rVV10": -0.24, "rev-vdW-DF2": -0.17, "r²SCAN+rVV10 with spin–orbit coupling": -0.23}, "notes_on_the_results": {"caution": ["In HSE06 the perfect sheet's own level for trapped electrons is deeper than this one or within 0.2 eV of it, so in this step the defect holds them little better, if at all."]}}], "agreement_of_the_methods": "HSE06, r²SCAN+rVV10 and rev-vdW-DF2 agree on the sign of the formation energy from the elements, and span 0.44 eV, or 14% of the largest. HSE06, screened hybrid, r²SCAN+rVV10 and rev-vdW-DF2 agree on its charge at mid-gap. From the vacuum, the 3 functionals' (+1/0) levels span 0.05 eV, or 3% of HSE06's gap. From the vacuum, the 4 functionals' (0/-1) levels span 0.30 eV, or 15% of HSE06's gap.", "states": [{"charge": 1, "method": "HSE06", "net_spin_μB": 1, "structure": "One Pt lies 1.26 Å beyond the sheet's outer plane of atoms, in line with a site of Mo along the normal, with 3 Se at 2.40 (×2) and 2.44 Å and 1 Mo at 2.84 Å.", "largest_moments_μB": ["Pt 0.42", "Mo 0.29"], "Bader_charges_e": ["Pt -0.02"], "one_electron_levels_in_the_gap_eV": {"HSE06": ["1.66: up, empty, 42% on Mo, 34% on Pt, 24% on Se", "0.41: down, empty, 39% on Mo, 33% on Pt, 28% on Se", "1.83: down, empty, 43% on Mo, 32% on Pt, 25% on Se"], "r²SCAN+rVV10 with spin–orbit coupling": ["0.03: empty", "1.35: empty", "1.41: empty"]}, "charge_correction_eV": 0.77, "nearest_atoms": ["Pt 0.00 0.00 3.00", "Se 0.01 2.08 1.82", "Se 1.81 -1.03 1.81", "Se -1.83 -1.05 1.76", "Mo -0.01 -0.01 0.16"]}, {"charge": 0, "method": "HSE06", "net_spin_μB": 0, "structure": "One Pt lies 1.23 Å beyond the sheet's outer plane of atoms, in line with a site of Mo along the normal, with 3 Se at 2.40 Å and 1 Mo at 2.78 Å.", "Bader_charges_e": ["Pt -0.17"], "one_electron_levels_in_the_gap_eV": {"HSE06": [], "r²SCAN+rVV10 with spin–orbit coupling": ["0.04 (×2): filled", "1.44 (×2): empty"]}, "nearest_atoms": ["Pt 0.00 0.00 2.97", "Se 0.00 2.09 1.80", "Se 1.81 -1.05 1.80", "Se -1.81 -1.05 1.80", "Mo 0.00 0.00 0.19"]}, {"charge": -1, "method": "HSE06", "net_spin_μB": 1, "structure": "One Pt lies 1.35 Å beyond the sheet's outer plane of atoms, in line with a site of Mo along the normal, with 3 Se at 2.40 Å and 1 Mo at 2.93 Å.", "largest_moments_μB": ["Mo 0.48", "Pt 0.37"], "Bader_charges_e": ["Pt -0.33"], "one_electron_levels_in_the_gap_eV": {"HSE06": ["0.21 (×2): up, filled, 41% on Mo, 32% on Pt, 27% on Se", "1.56: up, filled, 47% on Mo, 29% on Pt, 24% on Se", "0.28: down, filled, 42% on Mo, 34% on Se, 24% on Pt", "0.34 (×2): down, filled, 37% on Mo, 36% on Pt, 27% on Se"], "r²SCAN+rVV10 with spin–orbit coupling": ["0.01: filled", "0.08: filled", "0.22: filled", "0.36 (×2): filled", "0.40: filled", "1.24: filled"]}, "charge_correction_eV": 0.77, "nearest_atoms": ["Pt 0.00 0.00 3.07", "Se 1.76 -1.02 1.79", "Se -1.76 -1.02 1.79", "Se 0.00 2.04 1.79", "Mo 0.00 0.00 0.14"], "next_states_found": [{"higher_by_eV": {"HSE06": 0.29}, "net_spin_μB": 1, "structure": "One Pt lies 1.68 Å beyond the sheet's outer plane of atoms, in a hollow, with 3 Se at 2.49 Å."}]}], "lowest_neutral_shapes_of_the_search": [{"method": "r²SCAN+rVV10, roughly, in the small cell", "above_the_lowest_eV": 0.0, "net_spin_μB": 0, "structure": "One Pt lies 1.19 Å beyond the sheet's outer plane of atoms, in line with a site of Mo along the normal, with 3 Se at 2.39 Å and 1 Mo at 2.76 Å."}, {"method": "r²SCAN+rVV10, roughly, in the small cell", "above_the_lowest_eV": 0.63, "net_spin_μB": 0, "structure": "One Pt lies 2.13 Å beyond the sheet's outer plane of atoms, in line with a site of Se along the normal, with 1 Se at 2.20 Å."}, {"method": "r²SCAN+rVV10, roughly, in the small cell", "above_the_lowest_eV": 0.64, "net_spin_μB": 0, "structure": "One Pt lies 1.55 Å beyond the sheet's outer plane of atoms, in a hollow, with 3 Se at 2.45 Å."}, {"method": "r²SCAN+rVV10, roughly, in the small cell", "above_the_lowest_eV": 0.82, "net_spin_μB": 0, "structure": "One Pt lies 0.64 Å beyond the sheet's outer plane of atoms, in a hollow, with 3 Se at 2.31 Å and 3 Mo at 2.94 Å."}], "run_times": ["r²SCAN+rVV10 single point in our DFT code (48 atoms): 16 s on 4 vCPUs (AMD EPYC).", "r²SCAN+rVV10 rough relaxations of the search, up to eight in turn, in our DFT code, 16 runs (49 atoms): 118 to 2,824 s each on 4 vCPUs (AMD EPYC, Intel Xeon).", "relaxations with a learned potential, and not DFT (49 atoms): 13 s on one shared H100.", "relaxations with the learned potential PET-MAD, and not DFT (49 atoms): 132 s on 16 vCPUs (AMD EPYC).", "r²SCAN+rVV10 single point in our DFT code, 6 runs (108 to 109 atoms): 47 to 156 s each on 16 vCPUs (AMD EPYC).", "r²SCAN+rVV10 relaxation in our DFT code, 11 runs (109 atoms): 98 to 518 s each on 16 vCPUs (AMD EPYC, Intel Xeon).", "HSE06 single point in our DFT code (108 atoms): 18 s on one H200.", "HSE06 relaxation in our DFT code, 5 runs (109 atoms): 15 to 32 s each on one H200.", "HSE06 relaxation in our DFT code, 7 runs (109 atoms): 16 to 34 s each on one H100.", "HSE06 search for a lower electronic state in our DFT code, 2 runs (109 atoms): 67 to 144 s each on one H100.", "screened hybrid single point in our DFT code (108 atoms): 43 s on one H200.", "screened hybrid single point with a search for a lower electronic state in our DFT code, 2 runs (109 atoms): 68 to 104 s each on one H100.", "rev-vdW-DF2 single point in our DFT code (108 atoms): 30 s on 16 vCPUs (AMD EPYC).", "rev-vdW-DF2 relaxation with a search for a lower electronic state in our DFT code, 5 runs (109 atoms): 95 to 280 s each on 16 vCPUs (AMD EPYC, Intel Xeon).", "HSE06 search for a lower electronic state in our DFT code, 3 runs (109 atoms): 47 to 63 s each on one H200.", "r²SCAN+rVV10 search for a lower electronic state in our DFT code, 4 runs (109 atoms): 411 to 2,709 s each on 16 vCPUs (AMD EPYC, Intel Xeon).", "screened hybrid single point with a search for a lower electronic state in our DFT code, 3 runs (109 atoms): 58 to 180 s each on one H200.", "r²SCAN+rVV10 spin–orbit single point in our DFT code (108 atoms): 20 s on one H200.", "r²SCAN+rVV10 spin–orbit single point with a search for a lower electronic state in our DFT code, 3 runs (109 atoms): 27 to 58 s each on one H200.", "r²SCAN+rVV10 spin–orbit single point with a search for a lower electronic state in our DFT code (109 atoms): 29 s on one H100."]}